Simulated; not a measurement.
{"formula": "Mn2SiO4", "space_group": "Pnma", "property": "the elastic constants, and the bulk, shear and Young's moduli", "method": {"name": "small strains, starting from the crystal as relaxed in optB86b-vdW", "program": "VASP 6.6.1", "run_in": "optB86b-vdW", "as_run": ["VASP strained the relaxed crystal, in optB86b-vdW."], "in_general": "The cell is strained slightly along each independent direction, its atoms are relaxed, and the elastic constants are read from the stresses, in the ground state's own method and magnetic order. The moduli are Hill's means for a dense polycrystal at 0 K. They say how a perfect crystal gives at first, and nothing of when it yields or breaks. Our DFT code, VASP or ABINIT gives the forces and stresses, and our own scripts fit the constants to them. Outside our DFT code they also relax the atoms, and they correct VASP's stress for its cutoff."}, "notes": ["VASP strained the relaxed crystal, in optB86b-vdW."], "values": {"bulk_modulus_in_GPa": 123, "shear_modulus_in_GPa": 44, "Young's_modulus_in_GPa": 118}, "structure": {"cell": {"a": 10.502, "b": 6.252, "c": 4.908}, "sites": [["Mn", "4a", 0, 0, 0], ["Mn", "4c", 0.2171, 0.25, 0.4817], ["Si", "4c", 0.4027, 0.25, 0.9263], ["O", "4c", 0.0488, 0.25, 0.7122], ["O", "4c", 0.4058, 0.25, 0.2591], ["O", "8d", 0.1651, 0.5388, 0.2837]], "relaxed_in": "optB86b-vdW", "starting_structure": "a measured one from the Crystallography Open Database"}, "notes_on_the_results": {"notes": ["Elastic constants in GPa (atoms relaxed under strains of about 1%, x along a and y in the plane of a and b): C₁₁ = 150, C₁₂ = 89.5, C₁₃ = 83.3, C₂₂ = 201, C₂₃ = 95.7, C₃₃ = 237, C₄₄ = 41.2, C₅₅ = 45.4, C₆₆ = 32.6.", "A polycrystal, by Hill's mean: bulk modulus 123 GPa, shear modulus 44.0 GPa, Young's modulus 118 GPa, Poisson's ratio 0.34."]}, "run_times": {"this_calculation": ["The learned potential PET-OMat, finite-difference Hessian to precondition DFT's relaxation, 7 runs (28 atoms): 12 to 15 s each on 4 vCPUs (Intel Xeon), summing to 91 s.", "VASP, optB86b-vdW relaxation in a fixed cell for the elastic constants, 7 runs (28 atoms, 60 k-points, spin-polarised): from 8.8 min (2 steps) to 32 min (5 steps) on 32 vCPUs, summing to 2.5 h.", "Together these used 82 vCPU-hours."]}}